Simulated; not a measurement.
{"material": "amorphous SiO₂/largely crystalline HfO₂ with an oxide layer of 50% Sc and 50% Zr", "family": "dipole layers between amorphous silica and largely crystalline hafnia", "design": {"dopant": "Sc", "codopant": "Zr", "share": 50}, "added_cations_1e14_per_cm2": {"Sc": 3.63, "Zr": 3.63}, "method": "Learned potentials made this structure. NEP89 quenched the two films, and PET-MAD relaxed them, and then, with every mass set to 25 u, melted the middle of the stack at 5000 K, held it at 3200 K for 4.5 ps, cooled it to 1400 K in 9 ps and then to 100 K, and relaxed it. r²SCAN at 500 eV (PAW, Γ point, dipole correction) then relaxed it for up to 12 steps, towards 0.12 eV/Å. Atoms tagged 0 stayed where the potentials put them, and those tagged 2 moved as one body. The undoped stacks' and crystalline oxides' values were calculated beforehand in the DFT code, with the same PAW files. A threshold shift is the vacuum step of a blank, which is the same stack with a layer of HfO₂, less this stack's.", "check_against_measurements": "This method missed its check: for six elements, differences between mean shifts were 0.32 V off, where 0.25 was allowed and predicting no change gives 0.44. That supports a large change's direction, and not its size. The other quantities are unchecked. Measured with Sc alone, in other stacks: −0.05 V for a whole film of its oxide, with fixed charge taken out (Adachi et al., ECS Transactions 11(4), 157, 2007). No measured shift was compared for Zr.", "limits": "There is no silicon channel, gate metal or fixed charge, and the layer was put at the interface by hand. The potentials have no explicit long-range electrostatics. PET-MAD's energies favour large dipoles more than r²SCAN's do, so it probably exaggerates differences between layers. The slab's free faces can set its gap. The melt's height is fixed by an assumed volume for each oxide, which the added thickness mostly repeats.", "note": "This is one small glass. Its step scatters from glass to glass by 0.6 to 1.2 V, depending on the layer, so only the mean of many is a prediction. A state's shares are as the DFT code divides it among the atoms, and another division would give other shares.", "zero_of_the_shifts": "The blank only adds HfO₂ to HfO₂, which should shift nothing, yet its vacuum step lies 0.26 ± 0.05 V from that of the stack with no layer, for an unknown cause. So the zero of these shifts is unsure by about that much, and those from the blank were mostly more negative than the measured ones. This layer's mean shift is negative from the blank and positive from the stack with no layer, so the calculation doesn't show which way it moves a threshold.", "threshold_shift_of_all_cells_V": {"mean": -0.01, "standard_error": 0.059, "cells": 127, "mean_from_the_stack_with_no_layer": 0.251}, "r2SCAN": {"vacuum_step_hafnia_less_silica_eV": -1.774, "slab_gap_eV": 4.197, "highest_filled_state_shares": {"O": 0.94, "Si": 0.0, "Hf": 0.03, "Zr": 0.02, "Sc": 0.01}, "lowest_empty_state_shares": {"O": 0.42, "Si": 0.0, "Hf": 0.57, "Zr": 0.0, "Sc": 0.0}, "threshold_shift_V": 0.603, "largest_force_left_eV_per_angstrom": 0.117, "dopants": {"Sc": {"effective_coordination_number": 4.91, "oxygen_bond_angstrom": 2.073, "share_of_its_oxygens_on_Si": 0.32, "share_of_its_oxygens_on_Hf": 0.73}, "Zr": {"effective_coordination_number": 4.75, "oxygen_bond_angstrom": 2.052, "share_of_its_oxygens_on_Si": 0.17, "share_of_its_oxygens_on_Hf": 0.78}}, "Si_O_Si_bridges": 44, "oxygens_on_one_Si": 8, "O_O_bonds": 0}, "structure_from_the_learned_potentials": {"cell_angstrom": [10.5, 10.5, 29.0], "elements": "O O O O O Si Si O O O O O O O Si O O Si O O O Si Si Si Si O O Si O O O Si O Si O O O O O O O Si O O O Si O Si O O Si Si O O Si O Si O O Si Si O O O Si O Si O O Si O Si Hf Hf Hf Hf Hf O O O O Hf O O Hf O Hf Hf Hf O O O O Hf O Hf O O O O O O O O O O O O O O O Hf Hf O Hf O Hf O O O Hf O Hf O O O O Hf O Hf O Hf Hf Hf O O O O O O O O O Hf O O O Zr O O O Zr Zr O Sc Sc O O O Sc O O O Zr Sc O", "tags": "1110111100111110000111101000101100000110110110000100000100101100011000012121212121222121221112221112222122112112122122121111221111112122122122111111111111111111111111", "positions_angstrom": [[4.367, 8.83, 12.464], [2.75, 7.776, 10.61], [2.069, 4.639, 10.161], [6.349, 4.383, 5.816], [6.941, 8.92, 9.421], [3.787, 7.433, 11.814], [1.778, 3.779, 11.534], [5.084, 6.532, 11.41], [3.03, 7.819, 6.168], [0.044, 4.913, 8.547], [10.366, 0.405, 9.853], [8.207, 2.66, 12.273], [8.066, 9.704, 11.928], [7.164, 4.786, 11.294], [3.536, 9.921, 13.336], [4.617, 9.996, 6.337], [5.6, 1.878, 5.822], [1.66, 4.864, 8.603], [2.139, 3.711, 7.571], [0.8, 4.445, 12.637], [7.595, 7.335, 11.453], [7.835, 3.323, 10.884], [2.483, 8.97, 9.517], [7.954, 4.515, 6.08], [6.559, 6.196, 10.857], [3.749, 8.804, 8.517], [10.024, 2.492, 7.502], [2.183, 3.877, 5.95], [6.756, 2.703, 9.86], [4.959, 3.397, 7.896], [0.994, 0.649, 15.06], [0.996, 0.736, 10.95], [3.728, 3.622, 5.52], [8.817, 10.15, 6.217], [9.662, 0.844, 5.485], [1.021, 2.878, 5.354], [1.15, 9.013, 8.515], [5.508, 2.415, 12.849], [6.488, 6.358, 9.256], [2.187, 6.271, 8.008], [1.345, 2.301, 10.997], [4.194, 2.214, 11.992], [5.723, 0.973, 8.295], [9.442, 8.48, 9.959], [2.276, 10.307, 10.445], [6.803, 7.678, 8.367], [1.872, 5.429, 5.541], [10.202, 9.527, 8.999], [5.679, 7.827, 7.198], [3.488, 0.863, 12.612], [5.149, 3.364, 6.268], [10.038, 2.383, 5.874], [9.385, 9.998, 7.718], [8.171, 4.303, 7.696], [5.798, 0.552, 6.713], [4.331, 2.134, 10.341], [9.48, 3.697, 8.444], [8.848, 3.365, 5.334], [8.682, 4.241, 14.832], [4.233, 8.568, 7.003], [7.993, 8.757, 10.662], [9.174, 3.366, 9.976], [7.244, 10.468, 6.333], [8.555, 5.945, 5.564], [9.135, 7.288, 6.283], [3.232, 3.529, 12.288], [5.394, 2.337, 9.109], [8.223, 7.359, 7.642], [0.26, 7.228, 6.461], [1.817, 6.752, 6.496], [8.934, 8.699, 5.482], [0.709, 10.198, 13.823], [0.978, 1.363, 23.23], [7.836, 6.218, 18.346], [3.573, 3.113, 22.145], [2.477, 8.527, 18.891], [8.821, 6.613, 22.121], [4.132, 0.758, 17.666], [2.456, 4.862, 21.849], [8.703, 7.031, 16.649], [7.702, 4.864, 21.837], [8.674, 3.37, 16.756], [4.944, 3.117, 23.618], [7.386, 10.107, 23.655], [6.238, 1.361, 23.241], [5.997, 6.151, 19.17], [3.574, 6.615, 22.142], [2.16, 3.532, 16.865], [8.819, 10.113, 22.12], [2.13, 3.11, 23.666], [3.348, 2.212, 15.78], [3.941, 3.015, 20.017], [3.606, 6.913, 19.932], [6.238, 4.863, 23.238], [10.188, 3.112, 23.596], [0.982, 4.86, 23.231], [7.206, 4.888, 16.888], [6.831, 7.964, 14.68], [2.037, 4.721, 18.556], [4.983, 1.369, 21.659], [4.984, 8.363, 21.658], [7.387, 6.613, 23.652], [2.129, 6.613, 23.658], [6.214, 10.154, 19.687], [7.702, 8.362, 21.834], [10.23, 1.366, 21.64], [0.142, 3.092, 19.882], [9.247, 4.659, 18.324], [10.231, 8.367, 21.642], [9.026, 1.646, 17.945], [1.473, 1.712, 17.785], [6.24, 8.36, 23.236], [7.482, 6.012, 15.135], [7.386, 3.114, 23.654], [0.982, 8.364, 23.229], [0.873, 7.224, 18.98], [3.571, 10.116, 22.141], [4.942, 10.116, 23.613], [2.044, 9.301, 13.523], [2.128, 10.113, 23.662], [5.527, 8.172, 19.595], [6.653, 9.973, 16.667], [4.783, 1.148, 19.536], [8.988, 10.341, 20.005], [10.189, 6.614, 23.596], [4.942, 6.614, 23.618], [0.17, 3.709, 16.199], [0.287, 5.034, 19.54], [7.542, 8.246, 18.856], [10.448, 8.267, 16.208], [9.132, 6.551, 20.0], [7.652, 0.004, 18.268], [8.82, 3.114, 22.122], [0.095, 1.243, 19.241], [2.455, 1.365, 21.846], [10.231, 4.861, 21.644], [4.617, 6.818, 15.595], [2.458, 8.366, 21.848], [4.981, 4.868, 21.658], [3.669, 9.906, 20.017], [10.186, 10.119, 23.595], [7.702, 1.362, 21.843], [7.028, 2.388, 15.718], [9.837, 8.515, 19.503], [4.476, 8.42, 17.894], [0.364, 0.339, 12.394], [6.34, 1.865, 18.396], [3.986, 5.472, 14.357], [4.311, 3.94, 17.417], [2.357, 4.652, 15.158], [8.993, 6.514, 13.876], [5.275, 8.722, 15.955], [0.17, 5.035, 14.487], [6.004, 4.901, 14.195], [8.305, 8.358, 13.394], [7.055, 3.129, 13.768], [1.792, 8.988, 16.99], [1.013, 9.826, 19.549], [0.699, 6.633, 15.493], [2.435, 0.476, 16.425], [10.01, 9.16, 14.378], [4.111, 9.998, 14.889], [9.543, 9.404, 17.668], [5.206, 2.275, 16.688], [4.171, 4.895, 19.255], [3.105, 6.547, 12.971]]}, "structure_after_r2SCAN": {"cell_angstrom": [10.5, 10.5, 29.0], "elements": "O O O O O Si Si O O O O O O O Si O O Si O O O Si Si Si Si O O Si O O O Si O Si O O O O O O O Si O O O Si O Si O O Si Si O O Si O Si O O Si Si O O O Si O Si O O Si O Si Hf Hf Hf Hf Hf O O O O Hf O O Hf O Hf Hf Hf O O O O Hf O Hf O O O O O O O O O O O O O O O Hf Hf O Hf O Hf O O O Hf O Hf O O O O Hf O Hf O Hf Hf Hf O O O O O O O O O Hf O O O Zr O O O Zr Zr O Sc Sc O O O Sc O O O Zr Sc O", "tags": "1110111100111110000111101000101100000110110110000100000100101100011000012121212121222121221112221112222122112112122122121111221111112122122122111111111111111111111111", "positions_angstrom": [[4.377, 8.763, 12.35], [2.737, 7.713, 10.557], [2.131, 4.633, 10.134], [6.349, 4.383, 5.816], [6.922, 8.922, 9.413], [3.778, 7.352, 11.748], [1.832, 3.745, 11.474], [5.083, 6.426, 11.398], [3.03, 7.819, 6.168], [0.044, 4.913, 8.547], [10.369, 0.419, 9.817], [8.23, 2.546, 12.182], [8.03, 9.684, 11.917], [7.204, 4.749, 11.271], [3.539, 9.855, 13.213], [4.617, 9.996, 6.337], [5.6, 1.878, 5.822], [1.66, 4.864, 8.603], [2.139, 3.711, 7.571], [0.812, 4.399, 12.526], [7.586, 7.311, 11.412], [7.86, 3.285, 10.839], [2.477, 8.94, 9.504], [7.954, 4.515, 6.08], [6.57, 6.15, 10.83], [3.749, 8.804, 8.517], [10.024, 2.492, 7.502], [2.183, 3.877, 5.95], [6.78, 2.708, 9.805], [4.959, 3.397, 7.896], [1.02, 0.612, 14.955], [1.008, 0.728, 10.904], [3.728, 3.622, 5.52], [8.817, 10.15, 6.217], [9.662, 0.844, 5.485], [1.021, 2.878, 5.354], [1.15, 9.013, 8.515], [5.523, 2.325, 12.824], [6.478, 6.348, 9.237], [2.187, 6.271, 8.008], [1.405, 2.278, 10.924], [4.214, 2.165, 11.96], [5.723, 0.973, 8.295], [9.436, 8.488, 9.965], [2.274, 10.268, 10.437], [6.803, 7.678, 8.367], [1.872, 5.429, 5.541], [10.202, 9.527, 8.999], [5.679, 7.827, 7.198], [3.487, 0.813, 12.533], [5.149, 3.364, 6.268], [10.038, 2.383, 5.874], [9.385, 9.998, 7.718], [8.171, 4.303, 7.696], [5.798, 0.552, 6.713], [4.352, 2.125, 10.318], [9.48, 3.697, 8.444], [8.848, 3.365, 5.334], [8.735, 4.157, 14.691], [4.233, 8.568, 7.003], [7.975, 8.752, 10.646], [9.214, 3.34, 9.968], [7.244, 10.468, 6.333], [8.555, 5.945, 5.564], [9.135, 7.288, 6.283], [3.271, 3.496, 12.262], [5.404, 2.34, 9.091], [8.223, 7.359, 7.642], [0.26, 7.228, 6.461], [1.817, 6.752, 6.496], [8.934, 8.699, 5.482], [0.72, 10.154, 13.731], [1.033, 1.276, 23.023], [7.864, 6.105, 18.186], [3.627, 3.027, 21.938], [2.521, 8.434, 18.699], [8.876, 6.526, 21.915], [4.217, 0.69, 17.464], [2.511, 4.775, 21.642], [8.759, 6.907, 16.515], [7.756, 4.777, 21.63], [8.74, 3.265, 16.603], [4.998, 3.031, 23.412], [7.44, 10.021, 23.448], [6.292, 1.275, 23.034], [6.008, 6.07, 18.98], [3.628, 6.528, 21.935], [2.223, 3.44, 16.692], [8.874, 10.026, 21.914], [2.184, 3.024, 23.459], [3.422, 2.137, 15.588], [3.991, 2.929, 19.817], [3.623, 6.833, 19.736], [6.293, 4.776, 23.032], [10.242, 3.026, 23.39], [1.037, 4.774, 23.025], [7.237, 4.773, 16.737], [6.865, 7.839, 14.56], [2.086, 4.644, 18.369], [5.037, 1.283, 21.453], [5.038, 8.277, 21.451], [7.441, 6.527, 23.446], [2.183, 6.527, 23.452], [6.274, 10.07, 19.478], [7.757, 8.276, 21.627], [10.285, 1.28, 21.433], [0.216, 2.998, 19.673], [9.265, 4.536, 18.181], [10.285, 8.28, 21.435], [9.1, 1.544, 17.763], [1.564, 1.619, 17.625], [6.294, 8.274, 23.03], [7.545, 5.909, 15.004], [7.441, 3.028, 23.448], [1.036, 8.278, 23.022], [0.88, 7.148, 18.679], [3.626, 10.03, 21.934], [4.997, 10.03, 23.406], [2.042, 9.252, 13.396], [2.182, 10.027, 23.456], [5.572, 8.101, 19.395], [6.694, 9.868, 16.478], [4.856, 1.068, 19.332], [9.036, 10.251, 19.806], [10.244, 6.528, 23.389], [4.997, 6.528, 23.411], [0.226, 3.614, 16.064], [0.333, 4.936, 19.338], [7.583, 8.139, 18.673], [10.542, 8.168, 16.085], [9.187, 6.457, 19.808], [7.712, -0.084, 18.056], [8.874, 3.027, 21.915], [0.167, 1.145, 19.044], [2.509, 1.279, 21.64], [10.285, 4.775, 21.437], [4.613, 6.728, 15.442], [2.512, 8.28, 21.642], [5.035, 4.781, 21.452], [3.733, 9.818, 19.813], [10.241, 10.032, 23.388], [7.756, 1.276, 21.637], [7.126, 2.263, 15.585], [9.868, 8.419, 19.302], [4.518, 8.35, 17.708], [0.352, 0.343, 12.336], [6.407, 1.803, 18.218], [4.029, 5.355, 14.208], [4.361, 3.874, 17.226], [2.39, 4.552, 14.996], [9.062, 6.449, 13.762], [5.304, 8.618, 15.784], [0.216, 4.966, 14.369], [6.051, 4.8, 14.1], [8.356, 8.29, 13.327], [7.114, 3.036, 13.676], [1.867, 8.928, 16.804], [1.062, 9.719, 19.359], [0.771, 6.527, 15.408], [2.519, 0.4, 16.248], [10.059, 9.087, 14.283], [4.132, 9.918, 14.751], [9.572, 9.32, 17.48], [5.274, 2.217, 16.504], [4.2, 4.815, 19.05], [3.075, 6.484, 12.901]]}, "run_times": ["melt and quench of 2 cells with the learned potential PET-MAD, 64 runs (166 atoms): 2,042 to 5,586 s each on 4 vCPUs (AMD EPYC, Intel Xeon).", "r²SCAN relaxation, 128 runs (166 atoms): 121 to 901 s each on 16 vCPUs (AMD EPYC, Intel Xeon).", "HSE06 single point, 4 runs (166 atoms): 577 to 1,641 s each on 16 vCPUs (AMD EPYC, Intel Xeon)."]}